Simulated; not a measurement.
{"formula": "Na2TiSi4O11·2H2O", "space_group": "P42_12", "property": "spin–orbit splittings at the band edges", "method": {"name": "r²SCAN with spin–orbit coupling", "program": "dft", "known_error": "In our tests on 11 semiconductors with no atom heavier than tellurium, r²SCAN's split-off energies were typically 5% under the measured ones (in Carrier and Wei, arXiv:cond-mat/0403409), while its gaps are usually too narrow, and its spin splittings have had only one test against measurement (Sakano et al., arXiv:1205.3005)."}, "notes": ["The bands, and so the gap, were made self-consistent with spin–orbit coupling, with no atom moved.", "Coordinates of k are in the reciprocal axes of the conventional cell.", "The remaining notes are on the crystal's structure and ground state.", "A real form can lie above another if it is made at high pressure or temperature. DFT can also misrank two forms, as r²SCAN puts rutile above anatase, and hcp Co above bcc.", "In a wide-gap oxide of Ti, V, Nb, Ta, Mo or W, the gap in r²SCAN is typically 0 to 15% below the measured edge of absorption, by our tests."], "structure": {"cell": {"a": 7.354, "c": 10.679}, "sites": [["Na", "4d", 0, 0, 0.1672], ["Ti", "2c", 0, 0.5, 0.218], ["H", "8g", 0.1284, 0.2791, 0.0128], ["Si", "8g", 0.1792, 0.7424, 0.6458], ["O", "2c", 0, 0.5, 0.0572], ["O", "4e", 0.1493, 0.1493, 0], ["O", "4f", 0.2868, 0.2868, 0.5], ["O", "8g", 0.0383, 0.2481, 0.675], ["O", "8g", 0.1131, 0.7311, 0.2619]], "relaxed_in": "r²SCAN", "starting_structure": "a measured one from the Crystallography Open Database"}, "values": {"r²SCAN_gap_without_the_coupling_eV": 4.8, "r²SCAN_gap_with_the_coupling_eV": 4.8, "valence_top_at": "near k = (0.42, 0.42, 0)", "conduction_bottom_at": "near k = (0.42, 0, 0.5)", "valence_spin_splitting_meV": 1, "conduction_spin_splitting_meV": 0}, "ground_state": {"method": "r²SCAN", "program": "dft", "energy_above_hull_meV_per_atom": 11, "magnetic_order": "none"}, "notes_on_the_results": {"notes": ["Without the coupling, neither edge is a threefold level that lies clear of the other bands, so no split-off energy is given.", "Spins at the valence edge: the band's two branches lie within 1 meV of each other. At M the level is fourfold, or nearly, so no one linear coefficient describes it.", "Spins at the conduction edge: the band's two branches lie within 1 meV of each other. The edge lies 0.071 Å⁻¹ from R, where time reversal makes them meet, and 1.8 meV lower than the band there. That is more than the splitting, so the edge has been moved by something else, and no linear coefficient describes it.", "The remaining notes are on the crystal's structure and ground state.", "The crystal lies 11 meV per atom above another structure of this formula, a measured one (COD 9001637) in space group P2_1/c."]}, "run_times": {"this_property": ["r²SCAN+SOC single point with band energies (48 atoms, 3×3×3 k-mesh, with a search for the band edges over many further k-points): 2.8 min on 16 vCPUs (AMD EPYC)."]}}